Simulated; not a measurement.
{"formula": "AgScS2", "space_group": "P-3m1", "property": "point defect", "of": {"defect": "interstitial Ag"}, "method": {"name": "HSE06 supercell at one k-point, with the atoms held where r²SCAN left them after a search in PBEsol, and corrected for its size", "program": "VASP 6.6.1, with our DFT code for the band gap and the permittivities, and pydefect 0.10.1 for the correction"}, "notes": ["Charges from +3 to −1 were calculated, in a supercell of 48 atoms whose images lie 9.8 Å apart. There, at one mean-value k-point, away from Γ, VASP relaxed nine defect structures with PBEsol, and then, with r²SCAN, the best at each charge that the defect held. A relaxation stops, often at its first step in the second functional, once it is predicted to gain under 4 meV more in the first or 8 meV in the second, and that gain is counted. One that runs out of steps may have up to 50 meV left. The size correction (after Kumagai and Oba) uses a static permittivity of 15 to 30 by axis.", "Where Ag has a partly filled d or f shell, its levels are less sure, since its structures and spins come from semilocal functionals, and a hybrid too can misplace such a shell.", "Only its likeliest places were calculated, so a lower one may have been missed. Only the nearest neighbours are listed, so longer bonds may be left out.", "A shallow level's depth isn't the hybrid's own, since the model takes its mass and permittivity from the study in r²SCAN.", "The remaining notes are on the crystal's structure and ground state.", "r²SCAN puts Cu's and Ag's filled d levels too high, so such a compound's gap is typically 0.6 to 1.1 eV too narrow, and can close."], "caution": "Some of these results are doubtful; see the notes after them.", "structure": {"cell": {"a": 3.718, "c": 6.434}, "sites": [["Ag", "1a", 0, 0, 0], ["Sc", "1b", 0, 0, 0.5], ["S", "2d", "1/3", "2/3", 0.2739]], "relaxed_in": "r²SCAN", "starting_structure": "a calculated one from the Open Quantum Materials Database"}, "values": {"host_band_gap_eV": 1.94, "stable_charges": [1, 0], "transition_levels": [{"charges": "+1/0", "above_valence_band_eV": 1.92, "below_conduction_band_eV": 0.01, "kind": "shallow donor"}]}, "ground_state": {"method": "r²SCAN", "program": "our DFT code", "energy_above_hull_meV_per_atom": 0, "magnetic_order": "none"}, "notes_on_the_results": {"notes": ["VASP then ran HSE06 on two of the defect's structures and on the perfect cell, with the atoms held. Those are the states that were stable in r²SCAN or might become so, with any other spin that lay lowest in PBEsol but that neither of the two could hold, and the hybrid hasn't tested any other charge. The valence-band top is the perfect cell's highest level, moved by r²SCAN's step from its k-point to the true top, and the gap of 1.9 eV is HSE06's by our DFT code.", "As the Fermi level rises through the gap, the defect's charge goes from +1 to 0. (+1/0) is shallow: no deeper state of its electron was found, and a hydrogen-like model with a calculated band mass of 0.57 free-electron masses binds it by roughly 0.013 eV. No negative state was found to be stable in the gap.", "Counting from the valence-band top, the study from r²SCAN's energies, in the same gap, has (+1/0) shallow, about 0.013 eV from the conduction-band bottom by a hydrogen-like model.", "At a charge of +1, it has 4 S at 2.42 to 2.56 Å and 3 Ag at 2.88 to 2.92 Å, and 3 Ag atoms have moved 0.6 to 0.7 Å away from it.", "In HSE06 some of the charge is in a band at a charge of 0, so that state is left out.", "These further numbers aren't settled. A state at a charge of 0 isn't counted, since some of the charge is in a band. If it is counted, then by HSE06's own states, at +1 and 0, (+1/0) lies 0.27 eV inside the conduction band. The energy of so spread an electron depends on the cell. At its one k-point, the perfect crystal's lowest empty level lies 0.50 eV above the conduction-band bottom, and the electron gains up to 0.14 eV by exchange with itself.", "Another form of this crystal is 4 meV per atom lower, so this one may be unstable to a distortion that this supercell can't hold."], "on_the_method": {"known_error": "This sort of defect wasn't checked systematically, but donors' levels deeper than 0.1 eV were 0.3 eV from measured ones on average, and anion vacancies' 0.5 eV."}}, "run_times": {"this_property": ["Our DFT code, r²SCAN single point (4 atoms, 144 k-points): 7 s on 4 vCPUs (Intel Xeon).", "Our DFT code, HSE06 single point with band energies (4 atoms, 243 k-points, bands at 3 k-points): 30 s on 16 vCPUs (Intel Xeon).", "Our DFT code, r²SCAN single point with band energies (4 atoms, 288 k-points, bands at 4 k-points): 8 s on 4 vCPUs (Intel Xeon).", "Our DFT code, r²SCAN DFPT Γ-point phonons, permittivity and Born charges with their ground state (4 atoms, 243 k-points, further k-points of its own for the field's response): 41 s on 4 vCPUs (AMD EPYC).", "Our DFT code, r²SCAN DFPT Γ-point phonons with their ground state (4 atoms, 972 k-points): 13 s on 16 vCPUs (AMD EPYC).", "pydefect, finite-size charge corrections, 10 runs: 2 to 3 s each on 4 vCPUs, summing to 21 s.", "Its runs, timed or not, include those on the perfect crystal, and the semilocal search for the defect's structures."]}}